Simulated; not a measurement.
{"formula": "Ni3Sn4", "space_group": "C2/m", "property": "relaxed structure and ground state", "method": {"name": "LDA", "program": "dft", "in_general": "The crystal is relaxed with density functional theory in a plane-wave PAW code, using LDA, the local density approximation, with spin. DFT starts from a learned potential's guess (PET-MAD or PET-OMat) where that lies near the starting structure, and from the starting structure too where the guess goes far. A few collinear magnetic orders are tried wherever a moment survives, and the relaxation keeps the starting symmetry unless such an order lowers it. All this is at 0 K, for perfectly ordered crystals, without zero-point energy, spin–orbit coupling, a Hubbard U or long-range dispersion forces.", "caveats": ["Its PAW files were made for PBE, and in tests two programs' LDA formation energies typically differed by 0.01 eV per atom, and by 0.02 in oxides."]}, "structure": {"cell": {"a": 12.008, "b": 3.984, "c": 5.141, "beta": 105.14}, "sites": [["Ni", "2a", 0, 0, 0], ["Ni", "4i", 0.216, 0, 0.336], ["Sn", "4i", 0.1713, 0, 0.8116], ["Sn", "4i", 0.4274, 0, 0.6875]], "relaxed_in": "LDA", "starting_structure": "a measured one from the Crystallography Open Database", "before_relaxation": {"space_group": "C2/m", "cell": {"a": 12.214, "b": 4.06, "c": 5.219, "beta": 105}, "sites": [["Ni", "2a", 0, 0, 0], ["Ni", "4i", 0.2147, 0, 0.3369], ["Sn", "4i", 0.1718, 0, 0.8123], ["Sn", "4i", 0.4286, 0, 0.6864]]}}, "values": {"volume_Å3_per_atom": 16.96, "density_g_per_cm3": 9.11, "formation_energy_eV_per_atom": -0.287, "band_gap_eV": 0.0, "magnetic_order": "none"}, "measured": ["Measured at an unlisted temperature: a = 12.214 Å, b = 4.060 Å, c = 5.219 Å and β = 105.00° (Jeitschko and Jaberg, Acta Crystallographica B 38, 598, 1982; COD 2106093). The relaxed volume is 5.0% smaller. In the measured cell, the relaxed fractional coordinates put every atom within 0.02 Å of its measured place."], "notes_on_the_results": {"notes": ["Relaxed Ni₃Sn₄: space group C2/m, 7 atoms in the primitive cell, 16.96 Å³ per atom, 9.11 g/cm³", "Neighbours: Ni1 has 6 Sn (2 at 2.49 and 4 at 2.56 Å) and 2 Ni at 2.71 Å. Ni2 has 3 Ni (2 at 2.60 and 1 at 2.71 Å) and 7 Sn at 2.61 to 2.70 Å. Sn1 has 5 Ni at 2.49 to 2.64 Å and 5 Sn (2 at 3.06, 2 at 3.22 and 1 at 3.30 Å). Sn2 has 5 Ni (2 at 2.56, 2 at 2.62 and 1 at 2.70 Å) and 5 Sn at 2.92 to 3.30 Å.", "Formation energy: −0.287 eV per atom, from ferromagnetic fcc Ni (space group Fm-3m) and white Sn (space group I4_1/amd; LDA puts this form 18 meV per atom lower than grey Sn).", "Magnetism: no moments. No lower state came from starting with parallel spins.", "Band gap (LDA): none, so it is a metal. The density of states at the Fermi level, averaged over about 0.1 eV, is 0.37 per eV per atom."]}, "run_times": {"this_calculation": ["LDA single point, 5 runs (7 atoms): from 8 s (100 k-points, spin-polarised) to 20 s (800 k-points) on 4 vCPUs (Intel Xeon), summing to 62 s.", "LDA relaxation, 2 runs (7 atoms): 5 s (315 k-points, 5 steps) and 10 s (800 k-points, 4 steps) on 16 vCPUs (AMD EPYC).", "LDA single point with band energies (7 atoms, 420 k-points, bands at 524 k-points): 10 s on 16 vCPUs (Intel Xeon).", "Together these used 11 vCPU-minutes."]}}